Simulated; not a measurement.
{"formula": "FeTiNbO6", "space_group": "P4_2nm", "property": "orbital make-up of the electronic states", "method": {"name": "r²SCAN+U (U = 2.5 eV on Fe and 1.4 eV on Ti), with Löwdin's projections of the states", "program": "our DFT code", "known_error": "In our tests on eleven compounds of Cr to Ni, VASP's U, which acts on other orbitals than our DFT code's, gave the d states 1 to 9 points more of the valence edge, in one made the lowest empty state another band's, and moved the d states' centre up by up to 0.4 eV and the anion's p down by up to 0.6 in the five where those were compared, while another choice of orbitals often changes a share by 10 to 60% of itself."}, "notes": ["Our DFT code projects the states on free atoms' orbitals, made orthogonal by Löwdin's method, and our own script averages over energy, so counts and shares are approximate.", "A shell's centre is the mean energy of the middle 80% of its filled states, over all its element's atoms, and its marks are the means around their 10% and 90% points. Its count includes its share of the bonds, so a formally empty shell has one too.", "What a shell has below the lowest energy that is counted, as in the 2s bands of N, O and F, is left out, so its count can be short.", "Energies are from the valence-band top, and states are counted down to −12 eV. A shell may have gaps between its marks, so its centre is a mean and needn't be a level. Weight in a distant band can pull a mark far out, and the centre too.", "The U lowers the filled states of the shell that it acts on and raises the empty ones, so these figures depend on its size.", "The shares of the highest filled and the lowest empty state are means over any states that are degenerate with them. Those within 0.3 eV can differ, since a flatter band nearby can outweigh that state.", "The rest of the states lies in shells that aren't named, such as most elements' outer s, or in no orbital, as between the atoms. Most metals' empty p shells aren't projected on, so their neighbours' counts and shares take in part of that weight.", "The remaining notes are on the crystal's structure and ground state.", "In our tests on oxides, the gap in r²SCAN with a U missed measured ones by 0.5 eV on average, and was about as often too wide as too narrow.", "r²SCAN+U can choose the wrong magnetic order, or give one to a crystal that really has none."], "values": {"filled_shells": {"Fe 3d": {"electrons_per_atom": 5.6, "centre_eV": -5.88, "lower_mark_eV": -6.9, "upper_mark_eV": -2.0}, "Ti 3d": {"electrons_per_atom": 1.8, "centre_eV": -3.53, "lower_mark_eV": -5.3, "upper_mark_eV": -1.5}, "Nb 4d": {"electrons_per_atom": 2.4, "centre_eV": -4.09, "lower_mark_eV": -5.7, "upper_mark_eV": -1.9}, "O 2p": {"electrons_per_atom": 5.0, "centre_eV": -2.73, "lower_mark_eV": -5.1, "upper_mark_eV": -0.8}}, "shares_within_0.3_eV_of_the_valence_band_top_percent": {"O 2p": 88, "Fe 3d": 8, "Ti 3d": 1, "Nb 4d": 1, "the rest": 2}, "shares_within_0.3_eV_of_the_conduction_band_bottom_percent": {"Fe 3d": 69, "Ti 3d": 13, "Nb 4d": 11, "O 2p": 6, "the rest": 2}, "shares_of_the_highest_filled_state_percent": {"O 2p": 98, "Fe 3d": 1}, "shares_of_the_lowest_empty_state_percent": {"Fe 3d": 62, "Ti 3d": 19, "Nb 4d": 15, "O 2p": 2, "the rest": 1}}, "structure": {"cell": {"a": 4.657, "c": 9.05}, "sites": [["Fe", "2a", 0, 0, 0], ["Ti", "2a", 0, 0, 0.3319], ["Nb", "2a", 0, 0, 0.6661], ["O", "4c", 0.1928, 0.1928, 0.4973], ["O", "4c", 0.1966, 0.1966, 0.1695], ["O", "4c", 0.2003, 0.2003, 0.8284]], "relaxed_in": "r²SCAN+U (U = 2.5 eV on Fe and 1.4 eV on Ti)", "starting_structure": "a calculated one from the Materials Project"}, "ground_state": {"method": "r²SCAN+U", "program": "our DFT code", "energy_above_hull_meV_per_atom": 23, "magnetic_order": "antiferromagnetic"}, "run_times": {"this_property": ["Our DFT code, r²SCAN+U single point with density of states (36 atoms, 54 k-points, 432-point k-mesh for the density of states, spin-polarised): 5.2 min on 16 vCPUs (AMD EPYC)."]}}